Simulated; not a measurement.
{"formula": "Y5Ru4In", "space_group": "P4/mmm", "property": "relaxed structure and formation energy", "method": {"name": "r²SCAN", "program": "dft", "known_error": "On alloys and other crystals with few anions or none in our tests, it missed measured formation enthalpies by 0.05 eV per atom and volumes by 1.5% on average. Its competing phases and elements may have used any of our builds. Put on one zero, their energies agreed within 0.13 meV per atom in nine of ten, but about one magnetic run in fifty ended in another state."}, "notes": ["A learned potential took the relaxation's first steps, and DFT finished it. No distortion of lower symmetry was looked for, except any that an order of spins or orbitals brings, so the crystal may be unstable against one.", "The hull is built from a list of measured and predicted phases of these elements, in the same method. Most of those were relaxed by a learned potential and then loosely by DFT, which in a few left the potential's cell as it was.", "In our tests the cohesive energies of 22 transition metals missed by 0.4 eV per atom on average, and a compound carries its elements' errors in proportion.", "The states at the Fermi level are averaged over about 0.1 eV.", "A label such as Y1 counts that element's sites, in the structure's order.", "The formation energy is relative to hcp Y (ferromagnetic in r²SCAN, unlike the real metal; the moments lower that metal by about 40 meV per Y atom), hcp Ru and tetragonal In.", "Our list of phases has no other structure of this formula, so none was compared."], "structure": {"cell": {"a": 3.427, "c": 17.873}, "sites": [["Y", "1a", 0, 0, 0], ["Y", "2g", 0, 0, 0.1877], ["Y", "2g", 0, 0, 0.3741], ["Ru", "2h", 0.5, 0.5, 0.095], ["Ru", "2h", 0.5, 0.5, 0.2859], ["In", "1d", 0.5, 0.5, 0.5]], "relaxed_in": "r²SCAN", "before_relaxation": {"source": "a calculated one from the Alexandria database", "space_group": "P4/mmm", "cell": {"a": 3.445, "c": 17.932}, "sites": [["Y", "1a", 0, 0, 0], ["Y", "2g", 0, 0, 0.1878], ["Y", "2g", 0, 0, 0.3751], ["Ru", "2h", 0.5, 0.5, 0.0953], ["Ru", "2h", 0.5, 0.5, 0.2878], ["In", "1d", 0.5, 0.5, 0.5]]}}, "values": {"formation_energy_eV_per_atom": -0.387, "energy_above_hull_meV_per_atom": 17, "cohesive_energy_eV_per_atom": 5.21, "band_gap_eV": 0.0, "states_at_fermi_level_per_eV_per_atom": 0.55, "unenhanced_sommerfeld_coefficient_mJ_per_K2_per_mol_of_atoms": 1.29, "density_g_per_cm3": 7.62, "volume_Å3_per_atom": 20.99, "magnetic_order": "none", "dimensions_of_bonding": 3, "is_polar": false, "nearest_neighbours_Å": {"Y–Ru": 2.89, "Y–In": 3.31}, "neighbours": {"Y1": "8 Ru at 2.96 Å and 6 Y (2 at 3.36 and 4 at 3.43 Å)", "Y2": "8 Ru (4 at 2.94 and 4 at 2.99 Å) and 6 Y (1 at 3.33, 1 at 3.36 and 4 at 3.43 Å)", "Y3": "4 Ru at 2.89 Å, 4 In at 3.31 Å and 5 Y (1 at 3.33 and 4 at 3.43 Å)", "Ru1": "8 Y (4 at 2.94 and 4 at 2.96 Å) and 6 Ru (1 at 3.40, 1 at 3.41 and 4 at 3.43 Å)", "Ru2": "8 Y (4 at 2.89 and 4 at 2.99 Å) and 5 Ru (1 at 3.41 and 4 at 3.43 Å)", "In": "8 Y at 3.31 Å and 4 In at 3.43 Å"}, "shortest_distances_of_other_pairs_Å": {"Ru–In": 3.83}, "lowest_mixture_of_other_formulas": [{"formula": "Y2RuIn", "space_group": "P4/mmm", "share_of_atoms": 0.4, "formation_energy_eV_per_atom": -0.523, "structure_is_by_analogy": true}, {"formula": "Y3Ru2", "space_group": "I4/mmm", "share_of_atoms": 0.375, "formation_energy_eV_per_atom": -0.331, "structure_is_by_analogy": true}, {"formula": "YRu2", "space_group": "P6_3/mmc", "share_of_atoms": 0.225, "formation_energy_eV_per_atom": -0.314, "structure_is_from": "the Materials Project"}], "energy_above_that_mixture_meV_per_atom": 17}, "notes_on_the_results": {"notes": ["The relaxed crystal is itself among the listed phases, one from Alexandria.", "No lower state came from starting with parallel or opposed spins."]}, "run_times": {"relaxation_and_ground_state": ["The learned potential PET-MAD, first guess at the structure, which DFT may not use (10 atoms): 17 s on 4 vCPUs (AMD EPYC).", "r²SCAN single point, 11 runs: from 8 s (10 atoms, 144 k-points, light settings) to 29 s (20 atoms, 72 k-points, spin-polarised, light settings) on 4 vCPUs (AMD EPYC), summing to 3.5 min.", "r²SCAN relaxation, 2 runs (10 atoms): 10 s (256 k-points, 5 steps) and 12 s (400 k-points, 4 steps) on 16 vCPUs (AMD EPYC).", "r²SCAN single point with band energies (10 atoms, 256 k-points, bands at 130 k-points): 11 s on 16 vCPUs (AMD EPYC).", "Together these used 24 vCPU-minutes."]}}